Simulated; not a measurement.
{"formula": "RbNaVTe3", "space_group": "Cmcm", "property": "electric field gradients and quadrupole couplings", "method": {"name": "r²SCAN+rVV10", "program": "dft", "known_error": "In our tests on 74 crystals, none a known magnet or with a U, 83 quadrupole couplings lay typically 10% from the measured ones, but small ones can be far off, and in four salts with nearly degenerate d orbitals Fe's Mössbauer splittings were mostly 1.6 to 3 times too large."}, "notes": ["The gradients are for atoms at rest. Vzz is the tensor's principal value of largest size. A coupling is the size of eQVzz/h, for the isotope's tabulated quadrupole moment Q (Stone, IAEA, INDC(NDS)-0833, 2021). A site's number counts its element's sites in the structure's order.", "Spin–orbit coupling is left out, which can move the gradients at and beside Te. In our tests it moved some heavy elements' by next to nothing, and Bi's in Bi₂Se₃ by over half.", "The gradients are those of the magnetic state, whose order, uneven filling of the orbitals or slight distortion can give a site a gradient or an asymmetry that the structure's symmetry forbids. Where it makes a site's atoms differ, the largest is given. An NQR line leaves out the hyperfine field of that order, which would split it.", "The remaining notes are on the crystal's structure and ground state.", "Without a U, the gap in r²SCAN+rVV10 of a compound with moments on an open d shell can be several times too narrow.", "r²SCAN+rVV10 can choose the wrong magnetic order, or give one to a crystal that really has none."], "caution": "Some of these results are doubtful; see the notes after them.", "structure": {"cell": {"a": 8.028, "b": 14.501, "c": 7.496}, "sites": [["Rb", "4c", 0, 0.2178, 0.25], ["Na", "4c", 0, 0.5618, 0.25], ["V", "4c", 0, 0.9402, 0.25], ["Te", "4c", 0, 0.7686, 0.25], ["Te", "8e", 0.216, 0, 0]], "relaxed_in": "r²SCAN+rVV10", "starting_structure": "a calculated one from the Alexandria database"}, "values": {"sites": {"Rb": {"Vzz_1e21_V_per_m2": -2.57, "asymmetry": 0.7, "isotope": "87Rb", "quadrupole_coupling_size_MHz": 8.3, "highest_NQR_line_MHz": 4.48}, "Na": {"Vzz_1e21_V_per_m2": 0.46, "asymmetry": 0.44, "Vzz_axis": "along b (towards a neighbouring Te)", "isotope": "23Na", "quadrupole_coupling_size_MHz": 1.17, "highest_NQR_line_MHz": 0.603}, "V": {"Vzz_1e21_V_per_m2": 7.42, "asymmetry": 0.04, "isotope": "51V", "quadrupole_coupling_size_MHz": 9.33, "highest_NQR_line_MHz": 2.0}, "Te1": {"Vzz_1e21_V_per_m2": -0.4, "asymmetry": 0.78}, "Te2": {"Vzz_1e21_V_per_m2": -11.2, "asymmetry": 0.9}}}, "ground_state": {"method": "r²SCAN+rVV10", "program": "dft", "energy_above_hull_meV_per_atom": 101, "magnetic_order": "antiferromagnetic"}, "notes_on_the_results": {"notes": ["Where the asymmetry is near 1, Vzz's sign and axis say little.", "The remaining notes are on the crystal's structure and ground state.", "The ground state's band edges weren't searched for again with spin–orbit coupling, so its gap with that may be too wide."]}, "run_times": {"this_property": ["r²SCAN+rVV10 single point with electric field gradients (24 atoms, 72 k-points, spin-polarised): 1.9 min on 16 vCPUs (Intel Xeon)."]}}